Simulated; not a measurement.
{"material": "amorphous SiO₂/largely crystalline HfO₂ with an oxide layer of Ge, at 10.9×10¹⁴ cations/cm²", "family": "thinner and thicker dipole layers between amorphous silica and largely crystalline hafnia", "design": {"dopant": "Ge", "codopant": null, "share": 50, "cations": 12}, "added_cations_1e14_per_cm2": {"Ge": 10.88}, "method": "Learned potentials made this structure. NEP89 quenched the two films, and PET-MAD relaxed them, and then, with every mass set to 25 u, melted the middle of the stack at 5000 K, held it at 3200 K for 4.5 ps, cooled it to 1400 K in 9 ps and then to 100 K, and relaxed it. r²SCAN at 500 eV (PAW, Γ point, dipole correction) then relaxed it for up to 12 steps, towards 0.12 eV/Å. Atoms tagged 0 stayed where the potentials put them, and those tagged 2 moved as one body. The undoped stacks' and crystalline oxides' values were calculated beforehand in the DFT code, with the same PAW files. A threshold shift is the vacuum step of a blank, which is the same stack with a layer of HfO₂, less this stack's. The blank's layer has as many cations as this one. What HSE06 adds to the blank is taken from a blank with eight. No cell was tested for whether bonds still join the silica to the hafnia.", "check_against_measurements": "At this dose the method failed its check. With La, Al and Y, mean shifts from the blank were 0.37 V off, where predicting no shift gives 0.29, though the three came out in the measured order. From the stack with no layer, which wasn't the check's zero, they were 0.20 V off. The measured values were interpolated or scaled from other doses, and the other elements and quantities are unchecked at this one. No measured shift was compared for Ge.", "limits": "There is no silicon channel, gate metal or fixed charge, and the layer was put at the interface by hand. The potentials have no explicit long-range electrostatics. PET-MAD's energies favour large dipoles more than r²SCAN's do, so it probably exaggerates differences between layers. The slab's free faces can set its gap. The melt's height is fixed by an assumed volume for each oxide, which the added thickness mostly repeats.", "note": "This is one small glass. Its step scatters from glass to glass by 0.6 to 1.2 V, depending on the layer, so only the mean of many is a prediction. A state's shares are as the DFT code divides it among the atoms, and another division would give other shares.", "zero_of_the_shifts": "The blank only adds HfO₂ to HfO₂, which should shift nothing, yet its vacuum step lies 0.41 ± 0.05 V from that of the stack with no layer, for an unknown cause. So the zero of these shifts is unsure by about that much, and those from the blank were mostly more negative than the measured ones. This layer's mean shift is negative from the blank and positive from the stack with no layer, so the calculation doesn't show which way it moves a threshold.", "threshold_shift_of_all_cells_V": {"mean": -0.323, "standard_error": 0.074, "cells": 127, "mean_from_the_stack_with_no_layer": 0.088}, "r2SCAN": {"vacuum_step_hafnia_less_silica_eV": -1.206, "slab_gap_eV": 3.251, "highest_filled_state_shares": {"O": 0.95, "Si": 0.0, "Hf": 0.05, "Ge": 0.0}, "lowest_empty_state_shares": {"O": 0.59, "Si": 0.01, "Hf": 0.02, "Ge": 0.38}, "threshold_shift_V": 0.06, "largest_force_left_eV_per_angstrom": 0.099, "dopants": {"Ge": {"effective_coordination_number": 3.94, "oxygen_bond_angstrom": 1.755, "share_of_its_oxygens_on_Si": 0.24, "share_of_its_oxygens_on_Hf": 0.38}}, "Si_O_Si_bridges": 44, "oxygens_on_one_Si": 8, "O_O_bonds": 0}, "structure_from_the_learned_potentials": {"cell_angstrom": [10.5, 10.5, 30.0], "elements": "O Si Si O O Si Si O O Si O O Si O O O O O Si O O O O O O O O O Si O O Si O O O Si Si O O O Si O O O Si O O Si O O Si Si Si O Si O O O O Si O O Si Si Si O Si Si O O O O O O Hf O Hf Hf O O O O Hf Hf O Hf O O O O O O Hf Hf O O Hf Hf O O Hf O O Hf Hf O O O O Hf Hf O O Hf O O Hf O O O O O Hf O O Hf O Hf O Hf O O O O Hf O O O Hf O O O O Hf O Ge O O Ge Ge O Ge Ge O O Ge O O Ge Ge O O O O O O O O O Ge O Ge Ge O O O Ge O O O", "tags": "011101000001011010001111010101010000000011110111101000111001010111011001112211222121221112221211221122122221111211211122121212111222221211221121111111111111111111111111111111111111", "positions_angstrom": [[0.079, 10.281, 7.472], [8.842, 3.207, 11.09], [7.806, 5.73, 10.372], [1.03, 3.363, 9.577], [1.404, 2.57, 7.269], [7.241, 3.541, 8.797], [5.028, 10.358, 6.837], [2.867, 2.865, 5.158], [10.083, 4.404, 7.492], [9.795, 4.608, 5.881], [2.537, 8.238, 8.241], [8.59, 2.941, 9.483], [1.362, 2.436, 5.647], [8.86, 9.361, 11.749], [3.922, 9.697, 10.648], [9.0, 10.304, 5.313], [6.393, 5.629, 11.127], [5.268, 10.115, 8.416], [1.043, 3.939, 8.068], [8.203, 4.44, 5.53], [8.423, 9.402, 9.135], [2.92, 4.509, 14.551], [0.894, 7.306, 19.022], [0.216, 8.758, 9.889], [4.459, 1.349, 6.533], [8.504, 7.152, 10.304], [0.972, 0.906, 5.257], [4.62, 7.327, 10.63], [0.024, 10.211, 5.835], [1.589, 5.437, 12.464], [4.045, 9.175, 6.304], [6.221, 2.021, 11.138], [6.815, 3.069, 7.313], [0.403, 8.743, 5.314], [2.076, 5.134, 7.674], [9.358, 0.05, 8.525], [3.682, 5.298, 7.896], [0.218, 3.483, 5.12], [10.279, 6.094, 5.431], [7.656, 1.917, 5.194], [4.817, 5.744, 10.823], [2.492, 7.962, 12.08], [8.831, 4.814, 11.241], [2.76, 3.097, 12.243], [0.621, 7.326, 6.054], [4.137, 5.178, 9.46], [4.151, 5.239, 12.208], [5.008, 0.125, 9.916], [4.332, 1.59, 10.43], [2.228, 7.192, 5.843], [3.965, 8.395, 11.597], [4.264, 2.882, 6.005], [7.805, 0.562, 6.059], [8.265, 0.832, 7.604], [0.592, 1.974, 10.354], [6.114, 3.094, 9.888], [7.472, 5.157, 8.873], [6.435, 10.212, 6.054], [4.238, 3.925, 7.262], [1.335, 6.863, 11.769], [4.31, 6.599, 7.142], [0.009, 7.441, 12.529], [3.308, 7.849, 6.852], [2.862, 4.544, 12.914], [1.115, 7.763, 8.946], [10.095, 0.954, 9.615], [7.058, 3.302, 5.742], [9.13, 8.614, 10.338], [1.347, 6.624, 10.126], [5.545, 3.432, 5.125], [0.199, 7.421, 7.638], [10.226, 2.572, 11.604], [9.936, 7.309, 21.19], [8.892, 7.466, 17.275], [4.186, 3.823, 23.354], [0.304, 3.826, 24.828], [5.966, 9.072, 20.778], [3.167, 7.396, 19.66], [5.601, 5.578, 22.871], [3.071, 5.573, 23.066], [2.745, 0.322, 24.877], [4.902, 8.719, 12.875], [6.849, 2.072, 24.454], [0.33, 5.57, 20.637], [8.323, 5.574, 23.066], [6.85, 9.072, 24.454], [10.102, 0.623, 15.879], [2.249, 8.908, 20.52], [6.934, 3.811, 20.802], [7.995, 7.322, 24.878], [5.554, 3.826, 24.826], [5.598, 2.076, 22.869], [3.204, 3.98, 19.519], [1.6, 9.071, 24.456], [4.017, 2.046, 19.308], [9.615, 3.927, 21.187], [1.6, 5.572, 24.457], [4.187, 7.323, 23.355], [1.776, 1.029, 10.864], [9.955, 9.612, 18.858], [1.6, 2.072, 24.454], [0.304, 0.326, 24.828], [6.932, 7.367, 21.222], [9.437, 3.823, 23.354], [9.436, 7.325, 23.354], [0.303, 7.328, 24.83], [0.349, 2.077, 22.871], [8.706, 3.804, 17.081], [9.574, 0.233, 21.256], [8.324, 0.142, 18.84], [6.008, 5.72, 20.846], [3.072, 9.072, 23.066], [0.98, 8.502, 16.41], [8.205, 3.832, 19.129], [7.995, 0.322, 24.877], [1.448, 3.361, 20.089], [5.422, 3.169, 16.786], [9.168, 2.01, 19.266], [2.745, 7.32, 24.879], [3.072, 2.075, 23.065], [10.058, 4.92, 18.873], [8.322, 9.074, 23.066], [3.213, 0.129, 19.606], [2.746, 3.822, 24.88], [4.69, 5.803, 19.195], [9.436, 0.324, 23.353], [4.491, 0.353, 21.244], [5.674, 2.151, 20.613], [6.856, 0.492, 20.294], [4.185, 0.324, 23.353], [5.553, 0.327, 24.827], [0.351, 5.578, 22.872], [8.322, 2.074, 23.064], [5.553, 7.326, 24.83], [0.257, 9.132, 20.606], [0.35, 9.076, 22.87], [2.313, 5.691, 20.37], [4.404, 3.873, 21.157], [6.85, 5.572, 24.456], [5.6, 9.076, 22.871], [4.406, 7.253, 21.272], [7.712, 0.013, 16.935], [7.996, 3.822, 24.879], [0.087, 2.041, 20.748], [3.378, 8.883, 15.123], [0.129, 7.351, 17.426], [3.791, 2.216, 16.074], [7.634, 2.481, 11.866], [2.689, 8.764, 16.692], [3.165, 1.491, 11.802], [7.407, 5.796, 19.131], [10.312, 4.422, 17.148], [0.618, 0.888, 14.541], [8.069, 0.838, 14.038], [5.607, 0.169, 14.8], [6.446, 1.546, 14.053], [6.503, 2.788, 15.209], [5.439, 1.929, 12.622], [7.45, 7.335, 18.233], [8.526, 10.363, 15.439], [8.925, 8.819, 14.64], [3.176, 0.421, 13.191], [0.533, 10.212, 13.312], [1.416, 0.662, 20.246], [5.71, 5.059, 16.331], [5.968, 7.436, 17.324], [6.46, 2.787, 18.518], [3.313, 7.231, 17.466], [3.595, 4.395, 17.504], [9.81, 8.92, 13.134], [6.444, 0.47, 10.594], [4.78, 6.074, 17.378], [4.294, 9.864, 14.042], [2.83, 10.141, 17.695], [1.142, 3.291, 16.916], [1.52, 2.281, 14.474], [2.466, 3.274, 15.744], [0.427, 5.892, 16.45], [4.552, 8.987, 19.372], [7.386, 8.804, 19.208]]}, "structure_after_r2SCAN": {"cell_angstrom": [10.5, 10.5, 30.0], "elements": "O Si Si O O Si Si O O Si O O Si O O O O O Si O O O O O O O O O Si O O Si O O O Si Si O O O Si O O O Si O O Si O O Si Si Si O Si O O O O Si O O Si Si Si O Si Si O O O O O O Hf O Hf Hf O O O O Hf Hf O Hf O O O O O O Hf Hf O O Hf Hf O O Hf O O Hf Hf O O O O Hf Hf O O Hf O O Hf O O O O O Hf O O Hf O Hf O Hf O O O O Hf O O O Hf O O O O Hf O Ge O O Ge Ge O Ge Ge O O Ge O O Ge Ge O O O O O O O O O Ge O Ge Ge O O O Ge O O O", "tags": "011101000001011010001111010101010000000011110111101000111001010111011001112211222121221112221211221122122221111211211122121212111222221211221121111111111111111111111111111111111111", "positions_angstrom": [[0.079, 10.281, 7.472], [8.84, 3.219, 11.088], [7.807, 5.733, 10.366], [1.011, 3.379, 9.577], [1.404, 2.57, 7.269], [7.246, 3.548, 8.792], [5.028, 10.358, 6.837], [2.867, 2.865, 5.158], [10.083, 4.404, 7.492], [9.795, 4.608, 5.881], [2.537, 8.238, 8.241], [8.594, 2.948, 9.479], [1.362, 2.436, 5.647], [8.838, 9.377, 11.714], [3.905, 9.723, 10.62], [9.0, 10.304, 5.313], [6.395, 5.614, 11.121], [5.268, 10.115, 8.416], [1.043, 3.939, 8.068], [8.203, 4.44, 5.53], [8.422, 9.389, 9.107], [2.898, 4.608, 14.513], [0.676, 7.406, 18.825], [0.212, 8.775, 9.875], [4.459, 1.349, 6.533], [8.503, 7.155, 10.299], [0.972, 0.906, 5.257], [4.702, 7.377, 10.583], [0.024, 10.211, 5.835], [1.545, 5.45, 12.425], [4.045, 9.175, 6.304], [6.236, 2.031, 11.123], [6.815, 3.069, 7.313], [0.403, 8.743, 5.314], [2.076, 5.134, 7.674], [9.358, 0.05, 8.525], [3.682, 5.298, 7.896], [0.218, 3.483, 5.12], [10.279, 6.094, 5.431], [7.656, 1.917, 5.194], [4.826, 5.789, 10.811], [2.518, 7.95, 12.009], [8.84, 4.824, 11.227], [2.845, 3.184, 12.167], [0.621, 7.326, 6.054], [4.133, 5.204, 9.461], [4.12, 5.373, 12.202], [4.998, 0.15, 9.902], [4.323, 1.609, 10.368], [2.228, 7.192, 5.843], [3.983, 8.411, 11.546], [4.264, 2.882, 6.005], [7.805, 0.562, 6.059], [8.265, 0.832, 7.604], [0.582, 1.985, 10.346], [6.118, 3.101, 9.876], [7.476, 5.163, 8.864], [6.435, 10.212, 6.054], [4.238, 3.925, 7.262], [1.324, 6.884, 11.746], [4.31, 6.599, 7.142], [0.036, 7.51, 12.524], [3.308, 7.849, 6.852], [2.851, 4.61, 12.884], [1.11, 7.772, 8.94], [10.085, 0.952, 9.622], [7.058, 3.302, 5.742], [9.125, 8.616, 10.321], [1.312, 6.626, 10.105], [5.545, 3.432, 5.125], [0.199, 7.421, 7.638], [10.217, 2.571, 11.604], [9.711, 7.444, 21.005], [8.657, 7.575, 17.109], [3.936, 3.964, 23.171], [0.054, 3.967, 24.646], [5.711, 9.2, 20.604], [2.932, 7.538, 19.457], [5.351, 5.719, 22.688], [2.822, 5.714, 22.883], [2.496, 0.463, 24.694], [4.882, 8.771, 12.84], [6.599, 2.213, 24.272], [0.114, 5.7, 20.457], [8.073, 5.714, 22.884], [6.6, 9.213, 24.272], [10.042, 0.773, 15.738], [2.02, 9.05, 20.315], [6.676, 3.952, 20.654], [7.745, 7.463, 24.696], [5.305, 3.967, 24.644], [5.348, 2.217, 22.686], [2.945, 4.113, 19.357], [1.351, 9.212, 24.273], [3.795, 2.196, 19.086], [9.346, 4.065, 20.994], [1.35, 5.713, 24.274], [3.937, 7.464, 23.173], [1.788, 1.08, 10.844], [9.714, 9.708, 18.708], [1.35, 2.213, 24.272], [0.054, 0.467, 24.645], [6.688, 7.5, 21.045], [9.187, 3.964, 23.172], [9.186, 7.466, 23.172], [0.054, 7.469, 24.648], [0.1, 2.218, 22.688], [8.434, 3.904, 16.965], [9.334, 0.364, 21.066], [8.111, 0.276, 18.753], [5.762, 5.855, 20.672], [2.823, 9.213, 22.884], [0.744, 8.551, 16.207], [7.995, 3.96, 19.02], [7.746, 0.463, 24.694], [1.208, 3.544, 19.995], [5.213, 3.171, 16.729], [8.974, 2.142, 19.107], [2.495, 7.461, 24.696], [2.822, 2.216, 22.883], [9.828, 5.052, 18.702], [8.072, 9.215, 22.884], [2.974, 0.269, 19.383], [2.496, 3.963, 24.697], [4.431, 5.871, 18.989], [9.186, 0.465, 23.17], [4.216, 0.498, 21.046], [5.438, 2.275, 20.445], [6.623, 0.603, 20.21], [3.935, 0.465, 23.171], [5.304, 0.468, 24.644], [0.101, 5.719, 22.689], [8.072, 2.215, 22.882], [5.304, 7.467, 24.647], [0.035, 9.261, 20.44], [0.1, 9.217, 22.688], [2.095, 5.843, 20.203], [4.144, 3.992, 20.978], [6.601, 5.713, 24.273], [5.351, 9.217, 22.689], [4.17, 7.392, 21.069], [7.63, 0.138, 16.817], [7.746, 3.963, 24.696], [-0.135, 2.173, 20.581], [3.17, 8.879, 14.947], [-0.111, 7.417, 17.239], [3.582, 2.253, 16.017], [7.625, 2.51, 11.859], [2.44, 8.821, 16.498], [3.185, 1.558, 11.761], [7.162, 5.927, 18.973], [10.05, 4.491, 16.983], [0.576, 1.066, 14.41], [7.929, 0.856, 13.969], [5.446, 0.19, 14.824], [6.316, 1.532, 14.059], [6.336, 2.792, 15.194], [5.399, 1.937, 12.574], [7.218, 7.461, 18.065], [8.502, 10.442, 15.362], [8.901, 8.895, 14.58], [3.12, 0.501, 13.151], [0.496, 10.324, 13.231], [1.189, 0.816, 20.039], [5.517, 5.066, 16.292], [5.748, 7.534, 17.129], [6.278, 2.805, 18.441], [3.087, 7.302, 17.277], [3.271, 4.458, 17.282], [9.816, 8.993, 13.097], [6.438, 0.479, 10.582], [4.575, 6.185, 17.193], [4.184, 9.887, 13.985], [2.561, 10.201, 17.499], [0.885, 3.37, 16.792], [1.427, 2.491, 14.36], [2.346, 3.462, 15.77], [0.172, 5.954, 16.273], [4.316, 9.126, 19.17], [7.114, 8.939, 19.019]]}, "run_times": ["melt and quench of 2 cells with the learned potential PET-MAD, 64 runs (180 atoms): 3,212 to 9,440 s each on 4 vCPUs (AMD EPYC, Intel Xeon).", "r²SCAN relaxation, 128 runs (180 atoms): 86 to 940 s each on 16 vCPUs (AMD EPYC, Intel Xeon).", "HSE06 single point, 4 runs (180 atoms): 495 to 1,134 s each on 16 vCPUs (AMD EPYC)."]}